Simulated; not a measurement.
{"formula": "Zr4ZnC2S", "space_group": "P-6m2", "property": "orbital make-up of the electronic states", "method": {"name": "r²SCAN, with Löwdin's projections of the states", "program": "our DFT code", "known_error": "In our tests on 61 crystals, our DFT code and VASP agreed within 0.05 eV on a centre and 1 point on a share nine times in ten, but another choice of orbitals often changes a share by 10 to 60% of itself, and typically moves a centre by 0.1 eV, or by 0.3 for an early metal's d and 0.7 for a metal's p."}, "notes": ["Our DFT code projects the states on free atoms' orbitals, made orthogonal by Löwdin's method, and our own script averages over energy, so counts and shares are approximate.", "A shell's centre is the mean energy of the middle 80% of its filled states, over all its element's atoms, and its marks are the means around their 10% and 90% points. Its count includes its share of the bonds, so a formally empty shell has one too.", "In our tests against measurement (in arXiv:1505.05245 and arXiv:2007.11150), r²SCAN put the d states of Zn and Cd 1.6 to 3.2 eV too high.", "Energies are from the Fermi level, and states are counted down to −17 eV. A shell may have gaps between its marks, so its centre is a mean and needn't be a level. Weight in a distant band can pull a mark far out, and the centre too.", "Densities of states are of both spins, and are converged to about 5%, except beside narrow peaks and in dips. Those at the Fermi level are averaged over about 0.1 eV, so beside a steep edge they take in its tail.", "The rest of the states lies in shells that aren't named, such as most elements' outer s, or in no orbital, as between the atoms. Most metals' empty p shells aren't projected on, so their neighbours' counts and shares take in part of that weight."], "structure": {"cell": {"a": 3.376, "c": 13.239}, "sites": [["Zr", "2g", 0, 0, 0.3614], ["Zr", "2h", "1/3", "2/3", 0.1728], ["Zn", "1a", 0, 0, 0], ["C", "2i", "2/3", "1/3", 0.2667], ["S", "1d", "1/3", "2/3", 0.5]], "relaxed_in": "r²SCAN", "starting_structure": "a calculated one from the Open Quantum Materials Database"}, "values": {"filled_shells": {"Zr 4d": {"electrons_per_atom": 3.0, "centre_eV": -2.75, "lower_mark_eV": null, "upper_mark_eV": -0.3}, "Zn 3d": {"electrons_per_atom": 9.9, "centre_eV": -6.72, "lower_mark_eV": -6.8, "upper_mark_eV": -6.6}, "C 2p": {"electrons_per_atom": 3.3, "centre_eV": -3.21, "lower_mark_eV": -4.4, "upper_mark_eV": -2.4}, "S 3p": {"electrons_per_atom": 4.6, "centre_eV": -5.0, "lower_mark_eV": -6.5, "upper_mark_eV": -3.0}}, "states_at_the_fermi_level_per_eV_per_atom": 0.56, "mean_states_per_eV_per_atom_in_ranges_from_the_fermi_level": {"−1.5 to 0 eV": 0.47, "−0.3 to 0 eV": 0.71, "0 to 0.3 eV": 0.36, "0 to 1.5 eV": 0.35}, "shares_at_the_fermi_level_percent": {"Zr 4d": 72, "C 2p": 6, "S 3p": 1, "the rest": 20}, "states_at_the_fermi_level_per_eV_per_atom_of_its_element": {"Zr 4d": 0.81, "Zn 3d": 0.018, "C 2p": 0.13, "S 3p": 0.044}}, "ground_state": {"method": "r²SCAN", "program": "our DFT code", "energy_above_hull_meV_per_atom": 60, "magnetic_order": "none"}, "notes_on_the_results": {"notes": ["Part of Zr 4d lies far down, among the s bands, which pull its lower mark down to −8.0 eV, so that isn't given as a value.", "Within 1.5 eV of the Fermi level the density of states, per eV and atom and averaged over about 0.1 eV, is highest (0.78) at −0.10 eV. It stays above half of that from −0.33 to +0.08 eV. Within 1.5 eV of the Fermi level it is lowest (0.20) at the lower end of that range."]}, "run_times": {"this_property": ["Our DFT code, r²SCAN single point with density of states (8 atoms, 432 k-points, 2,420-point k-mesh for the density of states): 62 s on 4 vCPUs (Intel Xeon)."]}}